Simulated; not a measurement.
{"formula": "CsAuSe", "space_group": "Cmcm", "property": "phonon spectrum", "method": {"name": "harmonic phonons by finite displacements in r²SCAN+rVV10", "program": "Our DFT code for the forces and phonopy 4.13 for the interpolation, with our own scripts for the force constants and sums", "known_error": "In our tests of r²SCAN, 11 of 136 crystals with a measured structure had an imaginary mode, and in 7 crystals whose lowest mode was at 20i to 73i cm⁻¹, VASP's lay within 9 cm⁻¹ of it."}, "notes": ["The LO–TO splitting is from Born charges and ε∞ found by perturbation theory in our DFT code with r²SCAN.", "The optical frequencies at Γ are without the shift of the longitudinal modes.", "The zone's boundary is listed only where a wave doubles the cell.", "A negative frequency is an imaginary one.", "Wavevectors q are in the reciprocal axes of the conventional cell. After ≡ comes the shortest equivalent one.", "The values leave out spin–orbit coupling.", "The remaining notes are on the crystal's structure and ground state.", "The gap in r²SCAN+rVV10 is typically 20 to 30% too narrow, by our tests.", "With spin–orbit coupling a gap in r²SCAN+rVV10 is usually too narrow, so it needn't be nearer the real one than the gap without."], "caution": "Some of these results are doubtful; see the notes after them.", "values": {"has_imaginary_modes": null, "highest_frequency_cm-1": 240, "optical_frequencies_at_gamma_cm-1": [14, 47, 47, 58, 63, 63, 64, 67, 71, 97, 115, 194, 200, 225, 233], "highest_longitudinal_frequency_at_gamma_cm-1": 240, "frequencies_at_zone_boundary_cm-1": {"q = (1, 0, 0) ≡ (0, 1, 0)": [-6, 17, 18, 21, 46, 50, 60, 60, 63, 67, 67, 72, 97, 117, 191, 202, 227, 234], "q = (1, 0, 1/2)": [10, 10, 34, 34, 47, 47, 53, 53, 55, 55, 74, 74, 107, 107, 203, 203, 228, 228], "q = (0, 0, 1/2)": [12, 12, 34, 34, 48, 48, 53, 53, 54, 54, 72, 72, 106, 106, 203, 203, 231, 231], "q = (1/2, 1/2, 0)": [23, 37, 39, 41, 46, 56, 57, 59, 62, 68, 75, 77, 82, 111, 193, 201, 226, 235], "q = (1/2, 1/2, 1/2)": [29, 29, 40, 40, 43, 43, 61, 61, 64, 64, 71, 71, 99, 99, 203, 203, 228, 228]}, "dispersion_cm-1": {"(ζ, 0, 0)": {"ζ = 0": [0, 0, 0, 14, 47, 47, 63, 63, 64, 66, 67, 71, 97, 124, 194, 200, 225, 233], "ζ = 1/4*": [6, 7, 27, 40, 46, 47, 62, 63, 63, 67, 71, 71, 92, 120, 193, 200, 225, 233], "ζ = 1/2*": [11, 13, 40, 46, 48, 62, 63, 63, 64, 66, 71, 74, 82, 113, 193, 201, 226, 233], "ζ = 3/4*": [14, 16, 34, 40, 46, 50, 61, 63, 64, 66, 67, 72, 91, 114, 192, 202, 227, 234], "ζ = 1": [-6, 17, 18, 21, 46, 50, 60, 60, 63, 67, 67, 72, 97, 117, 191, 202, 227, 234]}, "(0, ζ, 0)": {"ζ = 0": [0, 0, 0, 14, 47, 47, 58, 63, 63, 64, 70, 82, 97, 115, 194, 200, 225, 240], "ζ = 1/4*": [2, 12, 13, 23, 45, 46, 59, 60, 60, 67, 72, 78, 97, 115, 193, 201, 225, 239], "ζ = 1/2*": [-10, 15, 23, 39, 42, 46, 58, 59, 60, 68, 68, 75, 96, 116, 192, 202, 226, 236], "ζ = 7/12*": [-11, 16, 23, 39, 42, 46, 59, 59, 60, 66, 67, 75, 96, 116, 192, 203, 226, 236], "ζ = 3/4*": [-10, 18, 21, 31, 46, 46, 59, 60, 62, 66, 67, 74, 96, 117, 192, 203, 227, 234], "ζ = 1": [-6, 17, 18, 21, 46, 50, 60, 60, 63, 67, 67, 72, 97, 117, 191, 202, 227, 234]}, "(0, 0, ζ)": {"ζ = 0": [0, 0, 0, 14, 47, 57, 58, 63, 64, 64, 67, 71, 97, 115, 194, 200, 233, 235], "ζ = 1/8*": [4, 9, 13, 14, 47, 55, 57, 60, 60, 67, 68, 71, 98, 114, 195, 201, 232, 234], "ζ = 1/4*": [7, 14, 19, 25, 49, 52, 54, 56, 56, 66, 70, 72, 100, 112, 197, 202, 232, 233], "ζ = 3/8*": [10, 13, 27, 34, 49, 50, 51, 52, 55, 61, 71, 73, 103, 109, 201, 203, 231, 232], "ζ = 1/2": [12, 12, 34, 34, 48, 48, 53, 53, 54, 54, 72, 72, 106, 106, 203, 203, 231, 231]}}, "density_of_states": {"bin_width_cm-1": 20, "percent_of_modes": [5, 15, 25, 22, 4, 7, 0, 0, 0, 4, 7, 11], "percent_imaginary": 0.1}, "mean_frequency_cm-1": null, "zero_point_energy_meV_per_atom": null, "vibrational_entropy_J_per_K_mol_atoms": null, "isochoric_heat_capacity_J_per_K_mol_atoms": null}, "structure": {"cell": {"a": 7.095, "b": 8.64, "c": 6.821}, "sites": [["Cs", "4c", 0, 0.3722, 0.25], ["Au", "4a", 0, 0, 0], ["Se", "4c", 0, 0.799, 0.25]], "relaxed_in": "r²SCAN+rVV10", "starting_structure": "a measured one from the Crystallography Open Database"}, "ground_state": {"method": "r²SCAN+rVV10", "program": "our DFT code", "energy_above_hull_meV_per_atom": 0, "magnetic_order": "none"}, "notes_on_the_results": {"notes": ["The force constants are from frozen waves at 6 distinct wavevectors, on a superlattice that is at least 11 Å across. One more wave was calculated, where the interpolation was imaginary. One further wave was calculated apart, and the interpolation doesn't use it.", "It isn't settled whether any mode is imaginary. The lowest calculated mode is 6i cm⁻¹ at the zone-boundary point q = (1, 0, 0) ≡ (0, 1, 0). That mode's stiffness is within the calculation's noise of zero. It has 60% of its kinetic energy on Cs and 40% on Se, and moves the atoms mostly along a.", "The sums over the modes don't count as values, since they need every mode to be real, which is in doubt. With every imaginary mode, which is 0.1% of all, taken as a real one of the same size, the sums over the zone give a mean frequency of 92 cm⁻¹, a zero-point energy of 17.1 meV per atom, and at 298 K an entropy of 52.6 and a heat capacity of 24.3 J/(K·mol of atoms). The lowest gap in the spectrum runs from 124 to 191 cm⁻¹.", "The dispersion's lines are in the reciprocal axes of the conventional cell, and run from Γ up to the wave that doubles the primitive cell. A point with * is interpolated, which is least sure for the lowest branches, and can make a real mode imaginary. At ζ = 0 the longitudinal modes have their shift for that direction. A mode with * that lies below the lowest calculated one may be the interpolation's own error. Here the interpolation may well make the lowest modes too soft.", "The remaining notes are on the crystal's structure and ground state.", "Learned potentials relaxed some other structures of this formula and put them higher, and DFT didn't calculate them, so one may still be lower."]}, "run_times": {"this_property": ["Our DFT code, r²SCAN+rVV10 single point, 11 runs (6 atoms): from 12 s (150 k-points) to 26 s (128 k-points) on 4 vCPUs (AMD EPYC), summing to 3.9 min.", "Our DFT code, r²SCAN+rVV10 single point, 31 runs: from 13 s (12 atoms, 64 k-points) to 52 s (36 atoms, 25 k-points) on 16 vCPUs (AMD EPYC), summing to 10 min.", "Our DFT code, r²SCAN DFPT permittivity and Born charges with their ground state (6 atoms, 72 k-points, further k-points of its own for the field's response): 19 s on 16 vCPUs (AMD EPYC).", "phonopy, phonon spectrum and thermal properties from given force constants (6 atoms): 2 s on 4 vCPUs (Intel Xeon).", "phonopy, phonon density of states from given force constants (6 atoms): 2 s on 4 vCPUs (Intel Xeon).", "phonopy, phonon dispersion from given force constants (6 atoms): 1 s on 4 vCPUs (Intel Xeon).", "Together these used 3.1 vCPU-hours."]}}